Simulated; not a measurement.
{"property": "formation energy and charge levels of a defect in a 2D semiconductor or insulator", "host": "monolayer SnSe (puckered)", "formula": "SnSe", "defect": "Si on a site of Sn", "symbol": "Si_Sn", "series": ["Atoms on a site of Sn, in monolayer SnSe, with what is put in changing", "Monolayers with Si on the site of a cation, with the host changing"], "method": "Plane-wave PAW DFT in our DFT code, on a free-standing monolayer that repeats only in its plane, with no symmetry and no vibrations. r²SCAN+rVV10 made 88 rough relaxations in a cell of 48 sites at one k-point, from different sites, remade bonds, random moves and net spins, and from the lowest neutral shapes among 120 relaxations in the learned potential PET-MAD and in another. r²SCAN+rVV10 relaxed the lowest few at each charge in the main cell of 100 sites at Γ, and HSE06, which has no dispersion here, relaxed the lowest few of those, and each charge's shape at the next. r²SCAN+rVV10 also tried HSE06's lowest. rev-vdW-DF2 relaxed only r²SCAN+rVV10's lowest, or failing that HSE06's. Each of these three functionals has its own lattice, which is held. Forces were brought under 0.025 eV/Å. The charges from −2 to +2 were tried. The screened hybrid is a single point on HSE06's structure. It is r²SCAN with a share of exact exchange that follows the sheet's calculated screening, from 7% at short range to 100% at long range. Spin–orbit coupling is only in the values that name it, which are single points with any moment along the normal. Each listed charge's lowest state in the main cell was tested by our DFT code's search for lower electronic states. A charged cell is corrected to a lone defect by our own form of the dielectric-slab correction (after Komsa and others, Phys. Rev. X 4, 031044), with r²SCAN+rVV10's static polarisabilities and the far atoms' potentials.", "lab_check_and_known_error": "This kind missed its lab check for levels, sites and ionisation energies, and passed it for the type of doping. The levels were measured by tunnelling in Mo and W dichalcogenides on substrates, while these sheets are free, and are themselves uncertain by 0.1 to 0.35 eV. With spin–orbit shifts added, HSE06's one-electron levels missed 21 measured depths by 0.30 eV on average (14% of the gap, against a mark of 10%), mostly by being shallower, and ordered 87% of clearly different pairs rightly. Its charge transition levels missed 12 by 0.29 eV (15%), the screened hybrid's by 0.27 (14%), and both ordered only 55% rightly. HSE06 had the measured type of doping in 24 of 26 cases, and the site, shape or spin in 10 of 14, some of them measured on thicker crystals, and two hosts' ionisation energies missed by 3% on average. Before doubtful measurements were set aside those were 25 of 29, 10 of 15 and, for three hosts, 6%. No formation energy was checked against a measurement. In r²SCAN+rVV10, and mostly in Mo and W dichalcogenides, a cell about twice as large moved formation energies and levels by 0.02 eV on average (under 1% of the mean energy or gap), though a shallow carrier's can move by 0.2. In that functional VASP repeated 49 formation energies to 0.02 eV on average (0.7% of their mean size), and 99 levels to under 0.01 eV (0.3% of the gap). In 59 cases from across this kind, a search with three times the starts found an HSE06 state that was over 0.1 eV lower (4% of a typical gap) at 10 of 195 charges, by up to 0.85 eV, though at none in a Mo or W dichalcogenide.", "definitions": "A defect counts as named while its guests stay near their sites and no other atom leaves its own by most of a bond. Other defects of the same atoms, such as swaps, weren't searched in full. Charge transition levels are thermodynamic, between the lowest shapes and spins found at each charge, and include the weakly screened energy of charging a sheet in vacuum. Of the band gaps, only the screened hybrid's and G₀W₀'s have that energy too, so a level just beyond another method's edge (a negative depth) can be inside a free sheet's gap. The screened hybrid's depths can be a few tenths of an eV too large, as its gap is mostly wider than G₀W₀'s and lacks spin–orbit coupling. A substrate or a dielectric would narrow the gap, and make donors and acceptors shallower. A carrier spreads over the cell if its mean weight on the outer half of the atoms is over 60% of that on all. A charge that is only such a carrier isn't counted, and a method that doesn't hold a charge has no value for its levels. A defect that is positive at mid-gap acts as a donor, and one that is negative as an acceptor, while a neutral one may still be a deep trap. There two charges are given where a level lies within 0.1 eV, and a neutral defect's spread carrier counts as given up. The screening length is 2π times the in-plane polarisability. One-electron levels are Kohn–Sham eigenvalues above that method's valence band, aligned by the far atoms with no charge correction. They're among the ten bands on either side of the last filled one, less those that spread over the cell. Without spin or spin–orbit coupling each holds two electrons. HSE06's solid reservoirs have r²SCAN+rVV10's cells, which are scaled to its own minimum unless they hold layers, chains or molecules. In a limit that is rich in one of the host's elements, the monolayer sets the other's, and no further compound is considered. A method in which the monolayer is unstable against its elements has no such limits. Heights count from the bent sheet, and nearest atoms are in Å from the defect's middle, with z along the normal. Moments are Hirshfeld's. A small v is a vacancy.", "notes": ["Si_Sn(+2) fits the model of its charge poorly, so its correction is less sure.", "At the charge -1, r²SCAN+rVV10 didn't hold a further electron at the defect.", "At the charge -2, r²SCAN+rVV10 didn't hold a further electron at the defect."], "host_values": {"lattice_constants_Å": {"HSE06": [4.196, 4.51], "r²SCAN+rVV10": [4.168, 4.492], "rev-vdW-DF2": [4.267, 4.393]}, "bonds_in_HSE06_Å": {"Sn–Se": [2.69, 2.82]}, "band_gap_eV": {"HSE06": 1.6, "screened hybrid": 2.19, "r²SCAN+rVV10": 1.39, "rev-vdW-DF2": 1.01, "r²SCAN+rVV10 with spin–orbit coupling": 1.3, "G₀W₀ from r²SCAN, on HSE06's structure": 2.22}, "valence_band_from_the_vacuum_eV": {"HSE06": -4.77, "screened hybrid": -5.08, "r²SCAN+rVV10": -4.65, "rev-vdW-DF2": -4.53, "r²SCAN+rVV10 with spin–orbit coupling": -4.64}, "static_screening_length_in_r²SCAN+rVV10_Å": 116.7, "carriers_trapped_by_the_perfect_sheet": {"about": "In the same cells and methods, the sheet with no defect was searched for a pair of holes or of electrons that traps itself, from joined atoms and broken bonds, and in HSE06 for a single carrier, from a few distortions. A positive depth means that they are lower trapped than in the band, and a negative one that the state is metastable. No barrier to trapping was calculated, and none of this was checked against a measurement.", "states": [{"carriers": "two electrons", "structure_in_HSE06": "Of the host's atoms, these have drawn together: Se–Sn from 3.37 to 2.87 Å, Se–Sn from 3.37 to 2.95 Å and Sn–Sn from 4.20 to 3.13 Å. Of the host's atoms, these have drawn apart: Se–Sn from 2.82 to 3.43 Å (×2). The sheet bends by 0.4 Å across the cell.", "transition": "(0/-2)", "below_the_conduction_band_eV": {"HSE06": -0.22, "screened hybrid": 0.1, "r²SCAN+rVV10": -0.31}}]}, "formation_energy_eV_per_formula_unit": {"HSE06": -0.79, "r²SCAN+rVV10": -0.65, "rev-vdW-DF2": -0.69}}, "formation_energy_when_neutral_eV": {"from diamond-structure Si and α-Sn": {"HSE06": 1.01, "r²SCAN+rVV10": 1.06, "rev-vdW-DF2": 1.01}, "on the two limits": "They are lower bounds, since a guest's own compounds with the host's elements may form first, which can raise them by several eV.", "Sn-rich, with Si from diamond-structure Si": {"HSE06": 1.01, "r²SCAN+rVV10": 1.06, "rev-vdW-DF2": 1.01}, "Se-rich, with Si from diamond-structure Si": {"HSE06": 0.22, "r²SCAN+rVV10": 0.41, "rev-vdW-DF2": 0.33}}, "charge_with_the_Fermi_level_at_mid_gap": {"HSE06": "0", "screened hybrid": "0", "r²SCAN+rVV10": "0", "rev-vdW-DF2": "0"}, "charges_stable_within_the_gap": {"HSE06": [2, 0], "screened hybrid": [2, 0]}, "charge_transition_levels": [{"transition": "(+2/+1)", "from_the_vacuum_eV": {"HSE06": -4.23, "screened hybrid": -4.41, "r²SCAN+rVV10": -4.45, "r²SCAN+rVV10 with spin–orbit coupling": -4.46}, "above_the_valence_band_eV": {"HSE06": 0.54, "screened hybrid": 0.67, "r²SCAN+rVV10": 0.21, "r²SCAN+rVV10 with spin–orbit coupling": 0.19}, "below_the_conduction_band_eV": {"HSE06": 1.06, "screened hybrid": 1.52, "r²SCAN+rVV10": 1.18, "r²SCAN+rVV10 with spin–orbit coupling": 1.11}, "notes_on_the_results": {"caution": ["In HSE06 the charge +1 is never the lowest (negative U)."]}}, {"transition": "(+1/0)", "from_the_vacuum_eV": {"HSE06": -4.61, "screened hybrid": -4.62, "r²SCAN+rVV10": -4.61, "r²SCAN+rVV10 with spin–orbit coupling": -4.62}, "above_the_valence_band_eV": {"HSE06": 0.16, "screened hybrid": 0.46, "r²SCAN+rVV10": 0.04, "r²SCAN+rVV10 with spin–orbit coupling": 0.02}, "below_the_conduction_band_eV": {"HSE06": 1.44, "screened hybrid": 1.73, "r²SCAN+rVV10": 1.35, "r²SCAN+rVV10 with spin–orbit coupling": 1.28}, "notes_on_the_results": {"caution": ["In HSE06 the charge +1 is never the lowest (negative U)."]}}, {"transition": "(+2/0)", "from_the_vacuum_eV": {"HSE06": -4.42, "screened hybrid": -4.51, "r²SCAN+rVV10": -4.53, "rev-vdW-DF2": -4.54, "r²SCAN+rVV10 with spin–orbit coupling": -4.54}, "above_the_valence_band_eV": {"HSE06": 0.35, "screened hybrid": 0.57, "r²SCAN+rVV10": 0.12, "rev-vdW-DF2": 0.0, "r²SCAN+rVV10 with spin–orbit coupling": 0.1}, "below_the_conduction_band_eV": {"HSE06": 1.25, "screened hybrid": 1.62, "r²SCAN+rVV10": 1.26, "rev-vdW-DF2": 1.02, "r²SCAN+rVV10 with spin–orbit coupling": 1.2}}], "agreement_of_the_methods": "HSE06, r²SCAN+rVV10 and rev-vdW-DF2 agree on the sign of the formation energy from the elements, and span 0.05 eV, or 5% of the largest. HSE06, screened hybrid, r²SCAN+rVV10 and rev-vdW-DF2 agree on its charge at mid-gap. From the vacuum, the 3 functionals' (+2/+1) levels span 0.22 eV, or 14% of HSE06's gap. From the vacuum, the 3 functionals' (+1/0) levels span 0.01 eV, or 1% of HSE06's gap. From the vacuum, the 4 functionals' (+2/0) levels span 0.12 eV, or 8% of HSE06's gap.", "states": [{"charge": 2, "method": "HSE06", "net_spin_μB": 0, "structure": "One Se lies 0.10 Å outwards and 1.22 Å sideways from a site of Se, with 1 Si at 2.29 Å and 1 Sn at 2.80 Å. From it, that site's other neighbours are 2 Sn at 3.23 and 4.42 Å. One Si lies 0.92 Å inwards and 0.40 Å sideways from a site of Sn, with 4 Se at 2.26, 2.29 (×2) and 2.33 Å. Around a taken site of Sn, Se–Se has closed from 4.20 to 3.60 Å. Those two sites are 3.36 Å apart. Of the host's atoms, these have drawn together: Se–Sn from 3.37 to 2.85 Å. Of the host's atoms, these have drawn apart: Se–Sn from 2.82 to 3.41 Å. The sheet bends by 0.3 Å across the cell.", "Bader_charges_e": ["Se -1.04", "Si +2.21"], "one_electron_levels_in_the_gap_eV": {"HSE06": [], "r²SCAN+rVV10 with spin–orbit coupling": []}, "charge_correction_eV": 1.7, "nearest_atoms": ["Se 0.03 0.34 1.15", "Si -0.88 -1.58 0.28", "Se -2.78 -2.62 1.04", "Se -1.12 -1.18 -1.93", "Se 0.77 -3.13 0.77", "Sn 0.83 0.81 -1.49", "Sn -1.45 3.20 1.28", "Sn 3.20 3.41 1.40", "Sn 2.94 -1.30 1.26", "Se -3.48 1.37 1.09", "Sn -3.28 -3.56 -1.55", "Sn 0.92 -3.84 -1.88", "Se 2.90 3.49 -1.25", "Se 3.00 -0.93 -1.40", "Se -1.24 3.52 -1.36"], "next_states_found": [{"higher_by_eV": {"HSE06": 0.66}, "net_spin_μB": 0, "structure": "One Si lies 0.99 Å inwards and 0.84 Å sideways from a site of Sn, with 3 Se at 2.17 and 2.20 (×2) Å. Of the host's atoms, these have drawn together: Se–Sn from 3.37 to 2.95 Å (×2)."}]}, {"charge": 1, "method": "HSE06", "net_spin_μB": 1, "structure": "One Si lies 0.61 Å inwards and 0.29 Å sideways from a site of Sn, with 3 Se at 2.28 and 2.33 (×2) Å. The sheet bends by 0.2 Å across the cell.", "largest_moments_μB": ["Si 0.48", "Se 0.12", "Se 0.10", "Se 0.10"], "Bader_charges_e": ["Si +1.55"], "one_electron_levels_in_the_gap_eV": {"HSE06": ["1.12: down, empty, 44% on Se, 37% on Si, 19% on Sn"], "r²SCAN+rVV10 with spin–orbit coupling": ["0.82: empty"]}, "charge_correction_eV": 0.43, "nearest_atoms": ["Si 0.00 0.00 0.68", "Se 0.00 0.69 -1.50", "Se 1.86 -1.35 1.04", "Se -1.86 -1.35 1.04", "Se -2.06 2.90 1.12", "Se 2.07 2.90 1.12", "Sn -2.09 -2.01 -1.63", "Sn 2.10 -2.00 -1.63", "Sn -2.17 2.66 -1.54", "Sn 2.18 2.66 -1.54"], "next_states_found": [{"higher_by_eV": {"HSE06": 0.02}, "net_spin_μB": 1, "structure": "One Se lies 0.35 Å beyond the sheet's outer plane of atoms, with 1 Si at 2.26 Å and 1 Sn at 2.77 Å. One Si lies 0.74 Å inwards and 0.40 Å sideways from a site of Sn, with 4 Se at 2.26 (×2), 2.30 and 2.34 Å. Around a taken site of Sn, Se–Se has closed from 4.20 to 3.67 Å. A site of Se is empty, and around it Sn–Sn is 3.20, 3.89 and 4.25 Å, against 4.20 Å in the perfect sheet. Those two sites are 3.37 Å apart. Of the host's atoms, these have drawn together: Se–Sn from 3.37 to 2.94 Å. The sheet bends by 0.2 Å across the cell."}]}, {"charge": 0, "method": "HSE06", "net_spin_μB": 0, "structure": "One Si lies 0.26 Å inwards and 0.14 Å sideways from a site of Sn, with 3 Se at 2.41 and 2.51 (×2) Å.", "Bader_charges_e": ["Si +0.96"], "one_electron_levels_in_the_gap_eV": {"HSE06": [], "r²SCAN+rVV10 with spin–orbit coupling": []}, "nearest_atoms": ["Si 0.00 0.00 1.10", "Se 0.00 0.49 -1.26", "Se 1.91 -1.63 1.07", "Se -1.91 -1.63 1.07", "Se 2.09 2.74 1.21", "Se -2.10 2.74 1.22", "Sn -2.08 -2.15 -1.57", "Sn 2.07 -2.15 -1.58", "Sn 2.08 2.39 -1.45", "Sn -2.09 2.40 -1.45", "Sn -4.10 0.17 1.37", "Sn 4.10 0.17 1.37"]}], "lowest_neutral_shapes_of_the_search": [{"method": "r²SCAN+rVV10, roughly, in the small cell", "above_the_lowest_eV": 0.0, "net_spin_μB": 0, "structure": "One Si lies 0.25 Å inwards and 0.16 Å sideways from a site of Sn, with 3 Se at 2.41, 2.51 and 2.53 Å."}, {"method": "r²SCAN+rVV10, roughly, in the small cell", "above_the_lowest_eV": 0.71, "net_spin_μB": 0, "structure": "One Si lies 1.64 Å inwards and 1.07 Å sideways from a site of Sn, with 3 Se at 2.27 and 2.34 (×2) Å and 2 Sn at 2.73 and 2.79 Å. The sheet bends by 0.2 Å across the cell."}, {"method": "r²SCAN+rVV10, roughly, in the small cell", "above_the_lowest_eV": 0.88, "net_spin_μB": 0, "structure": "One Se lies 1.21 Å inwards and 0.70 Å sideways from a site of Se, with 1 Si at 2.22 Å and 2 Sn at 2.80 Å. One Si lies 0.22 Å from the sheet's middle plane, in a hollow, with 3 Se at 2.22, 2.38 and 2.41 Å and 2 Sn at 2.80 and 2.83 Å. A site of Sn is empty, and around it Se–Se is 3.82 Å, against 4.17 Å in the perfect sheet. Those two sites are 2.70 Å apart. The sheet bends by 0.3 Å across the cell."}], "run_times": ["r²SCAN+rVV10 single point in our DFT code (48 atoms): 23 s on 4 vCPUs (AMD EPYC).", "r²SCAN+rVV10 rough relaxations of the search, up to eight in turn, in our DFT code, 20 runs (48 atoms): 55 to 1,223 s each on 4 vCPUs (AMD EPYC 9755).", "relaxations with a learned potential, and not DFT (48 atoms): 2 s on one shared H100.", "relaxations with the learned potential PET-MAD, and not DFT (48 atoms): 85 s on 16 vCPUs (AMD EPYC).", "r²SCAN+rVV10 single point in our DFT code, 5 runs (100 atoms): 43 to 173 s each on 16 vCPUs (AMD EPYC, AMD EPYC 9755, Intel Xeon 6975P-C).", "r²SCAN+rVV10 relaxation in our DFT code, 9 runs (100 atoms): 147 to 324 s each on 16 vCPUs (AMD EPYC 9755, Intel Xeon 6975P-C, Intel Xeon Platinum 8488C).", "HSE06 single point in our DFT code (100 atoms): 12 s on one H200.", "HSE06 relaxation in our DFT code, 8 runs (100 atoms): 14 to 36 s each on one H100.", "HSE06 search for a lower electronic state in our DFT code, 4 runs (100 atoms): 31 to 40 s each on one H100.", "r²SCAN+rVV10 search for a lower electronic state in our DFT code, 3 runs (100 atoms): 265 to 571 s each on 16 vCPUs (AMD EPYC 9755, Intel Xeon Platinum 8488C).", "screened hybrid single point in our DFT code (100 atoms): 36 s on one H200.", "screened hybrid single point with a search for a lower electronic state in our DFT code, 3 runs (100 atoms): 46 to 108 s each on one H100.", "rev-vdW-DF2 single point in our DFT code (100 atoms): 33 s on 16 vCPUs (AMD EPYC).", "rev-vdW-DF2 relaxation with a search for a lower electronic state in our DFT code, 3 runs (100 atoms): 115 to 758 s each on 16 vCPUs (AMD EPYC 9755, Intel Xeon 6975P-C, Intel Xeon Platinum 8488C).", "r²SCAN+rVV10 spin–orbit single point in our DFT code (100 atoms): 15 s on one H200.", "r²SCAN+rVV10 spin–orbit single point with a search for a lower electronic state in our DFT code, 3 runs (100 atoms): 13 to 36 s each on one H100."]}